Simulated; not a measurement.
{"formula": "Rb2LiCuCl4", "space_group": "Fddd", "property": "effective masses", "method": {"name": "r²SCAN+rVV10 without spin–orbit coupling or phonons, as the bare bands' conductivity masses, averaged over each edge's carriers at 300 K", "program": "The DFT code and BoltzTraP2 26.3.1", "known_error": "We have no test on bands as narrow as its holes', whose masses depend strongly on the functional, and whose real carriers often hop as small polarons, while in our tests the electrons' masses of 12 semiconductors were 8% off HSE06's."}, "notes": ["A carrier's mass is the harmonic mean over directions.", "The distance to the next band is the least at one k-point, among the states within 0.1 eV of the edge.", "Coordinates of k are in the reciprocal axes of the conventional cell.", "The remaining notes are on the crystal's structure and ground state.", "r²SCAN binds monovalent Cu in halides too weakly against divalent Cu and the metal, by 0.3 to 0.5 eV for each Cu atom in our tests against measurement. So it makes the real CuCl, CuBr and CuI unstable, and halides with less Cu too stable.", "r²SCAN+rVV10 puts Cu's and Ag's filled d levels too high, so such a compound's gap is typically 1 to 2 eV too narrow, and can close."], "structure": {"origin_choice": 2, "cell": {"a": 5.473, "b": 13.167, "c": 22.973}, "sites": [["Rb", "16g", 0.125, 0.125, 0.4477], ["Li", "8a", 0.125, 0.125, 0.125], ["Cu", "8b", 0.125, 0.125, 0.625], ["Cl", "32h", 0.1197, 0.2697, 0.9301]], "relaxed_in": "r²SCAN+rVV10", "starting_structure": "a calculated one from the Alexandria database"}, "values": {"electron_mass_mₑ": 0.42, "electron_masses_by_direction_mₑ": {"along a": 0.42, "along b": 0.42, "along c": 0.43}, "electron_density_of_states_mass_mₑ": 0.42, "effective_density_of_conduction_states_at_300_K_per_cm3": 6.8e+18, "conduction_bottom_at": "Γ", "distance_to_the_next_conduction_band_eV": 1.2, "hole_mass_mₑ": 6.2, "hole_masses_by_direction_mₑ": {"along c": 3.7, "along a": 7.1, "along b": 14}, "hole_density_of_states_mass_mₑ": 9.2, "effective_density_of_valence_states_at_300_K_per_cm3": 7e+20, "valence_top_at": "near k = (0.29, 1, 1)", "distance_to_the_next_valence_band_eV": 0.0}, "ground_state": {"method": "r²SCAN+rVV10", "program": "dft", "energy_above_hull_meV_per_atom": 26, "magnetic_order": "none"}, "notes_on_the_results": {"notes": ["The valence band comes within 0.02 eV of its top at Γ too."]}, "run_times": {"this_property": ["r²SCAN+rVV10 single point with band energies, 5 runs (16 atoms, 20 k-points): from 10 s (bands at 42 k-points) to 26 s (bands at 167 k-points) on 16 vCPUs (Intel Xeon), summing to 99 s.", "r²SCAN+rVV10 single point with band energies (16 atoms, 20 k-points, bands at 1 k-point): 23 s on 4 vCPUs (Intel Xeon).", "BoltzTraP2, band interpolation and Boltzmann transport (16 atoms, 8 bands, 397 irreducible k-points): 4 s on 4 vCPUs (AMD EPYC).", "Together these used 28 vCPU-minutes."]}}